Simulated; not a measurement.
{"formula": "Ti6MoCu", "space_group": "I4/mmm", "property": "magnetic ground state among collinear orders", "method": {"name": "r²SCAN", "program": "dft", "known_error": "On metals with no moment on V to Ni or in an f shell in our tests, it told rightly whether a magnet has a net moment or is an antiferromagnet in 4 of 7, gave moments to 7 of 18 that have no magnetic order, and made weak magnets' moments several times too large. Its competing phases and elements may have used any of our builds. Put on one zero, their energies agreed within 0.13 meV per atom in nine of ten, but about one magnetic run in fifty ended in another state."}, "notes": ["The moments are spins alone, and a site's is that within a sphere whose radius is about 0.4 of its atom's shortest bond.", "A label such as Ti1 counts that element's sites, in the structure's order.", "r²SCAN can give a metal moments that are too large, or that the real one lacks, and can choose the wrong order."], "caution": "Some of these results are doubtful; see the notes after them.", "values": {"magnetic_order": "antiferromagnetic", "kind_of_order_is_decided_in_this_method": true, "net_moment_μB_per_formula_unit": 0.0, "site_moments_μB": {"Ti1": [0.71, -0.71], "Ti2": [0.06, -0.06]}, "list_of_orders": [{"order": "the ground state's order (spins opposed in all of the Ti1–Ti1 pairs at 3.06 Å)", "energy_meV_per_magnetic_atom": -10.8}, {"order": "no moments", "energy_meV_per_magnetic_atom": 0}]}, "structure": {"cell": {"a": 4.343, "c": 13.743}, "sites": [["Ti", "4e", 0, 0, 0.2446], ["Ti", "8g", 0, 0.5, 0.1138], ["Mo", "2a", 0, 0, 0], ["Cu", "2b", 0, 0, 0.5]], "relaxed_in": "r²SCAN", "starting_structure": "a calculated one from the Alexandria database"}, "ground_state": {"method": "r²SCAN", "program": "dft", "energy_above_hull_meV_per_atom": 49}, "notes_on_the_results": {"notes": ["By their coarse meshes of k-points, the list's energies can be several meV off.", "Spins are opposed in all of the Ti1–Ti1 pairs at 3.07 Å and in none at 4.34 Å. The spins form alternating (101) layers, 2.1 Å apart.", "This is the lowest state found from 11 collinear starts. The list's distances and energies, per magnetic atom, are from rougher runs with fewer k-points, on the structure relaxed from parallel spins. With the two compared states relaxed and with the full k-points, this state lies 11.9 meV per magnetic atom below the state without moments. The atoms that count as magnetic here are 1/3 of the Ti."]}}